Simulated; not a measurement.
{"material": "amorphous Al₅₀B₅₀ oxide", "nominal_atomic_percent": {"Al": 20.0, "B": 20.0, "O": 60.0}, "how_its_cells_were_made": "The learned potential PET-MAD-S 1.6 cooled 6 melts of about 100 atoms (starting temperature 3200 to 3600 K) at 88 to 99 K/ps, with its pressure corrected to DFT's, to 45% of their starting temperature, and then to 300 K in a few ps. VASP, in r²SCAN+rVV10 without spin, then relaxed each glass's atoms and volume at 0 K. Springs kept the hot anions from pairing. So fast a quench leaves more disorder than a real glass has, and the composition may really crystallise or unmix.", "cell": "Number 1 of 6. One cell's values scatter about the glass's.", "atoms_in_the_cell": {"Al": 20, "B": 20, "O": 60}, "structure": {"method": "A learned potential's quench, last relaxed in r²SCAN+rVV10 by our DFT code.", "cubic_cell_side_angstrom": 10.316, "positions_angstrom": {"Al": [[1.03, 8.5, 0.61], [9.79, 3.44, 6.95], [0.45, 4.98, 4.61], [2.13, 9.61, 8.64], [8.73, 1.16, 1.36], [4.03, 9.25, 6.18], [3.37, 4.61, 8.16], [7.29, 6.74, 10.0], [3.05, 6.23, 5.2], [1.16, 8.18, 6.31], [9.84, 7.92, 3.39], [6.83, 2.31, 5.85], [8.87, 8.91, 6.07], [8.4, 4.95, 3.23], [2.85, 4.69, 2.42], [5.38, 9.3, 8.67], [2.03, 2.49, 6.29], [7.33, 4.9, 6.24], [6.64, 8.69, 3.79], [5.96, 0.46, 0.88]], "B": [[9.89, 6.43, 6.53], [0.69, 5.62, 0.56], [3.57, 2.33, 1.22], [4.82, 6.44, 1.39], [5.62, 3.8, 9.46], [6.93, 3.32, 1.2], [0.51, 0.72, 9.89], [2.5, 2.29, 9.19], [5.87, 6.02, 4.13], [3.88, 8.58, 0.57], [9.21, 4.79, 9.42], [5.19, 0.27, 3.81], [8.84, 2.36, 3.77], [8.17, 8.67, 1.38], [6.23, 7.4, 7.45], [3.82, 1.91, 4.87], [1.64, 6.74, 8.91], [0.09, 0.47, 6.95], [4.54, 4.33, 5.6], [6.15, 1.52, 8.26]], "O": [[3.08, 2.83, 10.26], [9.13, 0.1, 6.87], [6.15, 1.13, 6.94], [3.82, 7.48, 1.32], [2.67, 9.05, 0.07], [4.39, 5.34, 2.02], [7.43, 8.69, 5.3], [4.93, 9.61, 4.71], [9.71, 6.13, 3.55], [7.15, 1.95, 1.14], [10.27, 8.64, 4.95], [3.59, 3.22, 5.24], [0.43, 9.67, 9.71], [8.5, 7.7, 0.53], [7.09, 5.35, 4.38], [3.64, 5.13, 6.52], [5.3, 8.33, 7.05], [6.53, 6.28, 6.85], [9.97, 1.5, 0.18], [0.87, 6.37, 5.97], [8.0, 5.36, 9.19], [1.73, 1.12, 9.25], [4.83, 4.78, 8.98], [2.03, 5.5, 8.69], [0.56, 8.53, 2.19], [2.86, 7.98, 5.62], [7.71, 4.12, 1.93], [5.96, 10.13, 2.76], [4.89, 1.58, 4.08], [0.43, 1.8, 6.96], [9.59, 7.61, 7.13], [6.08, 2.82, 8.6], [2.12, 5.33, 3.97], [5.78, 3.81, 5.98], [3.74, 9.87, 7.9], [6.17, 0.52, 9.21], [8.08, 3.27, 6.63], [9.43, 1.55, 2.88], [6.01, 6.62, 0.81], [8.19, 8.44, 2.77], [4.68, 5.44, 4.6], [5.03, 9.19, 0.15], [9.83, 5.04, 0.34], [1.15, 9.87, 7.04], [9.41, 3.68, 3.99], [0.91, 3.8, 5.87], [6.65, 7.84, 8.71], [1.61, 5.27, 1.4], [7.83, 9.96, 0.97], [7.68, 2.0, 4.37], [3.07, 2.96, 2.31], [9.9, 4.0, 8.57], [9.12, 5.37, 6.23], [5.78, 7.2, 3.56], [2.73, 2.9, 7.95], [5.93, 3.83, 0.45], [1.85, 7.83, 8.13], [0.91, 6.91, 10.12], [2.92, 1.09, 5.49], [4.44, 1.32, 1.15]]}}, "density": {"method": "The volume that VASP's r²SCAN+rVV10 gave after the learned potential's quench.", "known_error": "It was 4% from the measured density (root mean square) in 45 oxide glasses and dense films.", "g_per_cm3": 2.6}, "thermal_conductivity": {"method": "Calculated by the harmonic theory of Allen and Feldman, in r²SCAN+rVV10 without spin, by our plane-wave PAW DFT code. That relaxed the cell's atoms again at its volume, to 0.003 eV/Å, and found its force constants by perturbation theory, at 500 eV and Γ. They were interpolated to 4×4×4 wavevectors, with the long-ranged forces of the Born charges. A mode's diffusivity sums its couplings to the others by the heat flux, and we gave that sum's delta function a Gaussian's standard deviation of 1.7 meV, which is four spacings of the lower half of the modes. The modes have Bose–Einstein statistics, and the structure is frozen at every temperature. Anharmonicity, the long free paths of sound waves, any electrons' heat and a film's interfaces are left out.", "known_error": "It usually reads low, and it failed its check on films. For about 55 bulk oxide glasses at room temperature, it gave a median 0.8 of the measured value, and 0.65 to 1.1 for eight in ten. About a quarter of those were measured as diffusivities, which we multiplied by our own heat capacities. For 19 oxide and nitride films the median was 0.8 too, but that range was 0.5 to 1.6, and it predicted the changes between one laboratory's films no better than assuming none. In–Zn and In–Ga–Zn oxides read 0.45 to 0.75, and no oxide of Hf or Zr could be checked. Other temperatures are nearly unchecked, and the cold values can be much lower still, as Si₃N₄'s was at 100 K.", "at_300_k_w_per_m_k": 0.928, "along_x_y_and_z_at_300_k_w_per_m_k": [0.997, 0.958, 0.828], "by_temperature_w_per_m_k": {"100 K": 0.425, "150 K": 0.612, "200 K": 0.749, "250 K": 0.851, "300 K": 0.928, "400 K": 1.03, "500 K": 1.1, "600 K": 1.14}}, "dielectric_response": {"method": "Perturbation theory in r²SCAN+rVV10 by our DFT code, on a shifted 2×2×2 mesh, with the ions' part from the harmonic modes at Γ. One soft mode can dominate that part in a cell.", "known_error": "These weren't themselves checked against measurements. In 356 oxide cells both constants were a median 2% above those of a method in VASP, whose static constant erred by about 25% against measured oxides. That one was 1.6 to 1.8 times too high for five of nine films with much La or Zr, and only 0.4 to 0.6 of the four highest measured constants, those of Nb₂O₅, SrTa₂O₆, LaLuO₃ and a bismuth borate.", "electronic_dielectric_constant": 2.53, "static_dielectric_constant": 6.82, "mean_born_charges_e": {"Al": 2.83, "B": 2.2, "O": -1.67}}, "run_times": ["r²SCAN+rVV10 relaxation, perturbation theory with a field and Allen–Feldman sums in our DFT code (100 atoms): 381 s on 16 vCPUs (AMD EPYC)."]}